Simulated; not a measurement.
{"formula": "Na2MnRh2Se6", "space_group": "C2/m", "property": "Bader charges", "method": {"name": "r²SCAN, with Bader's analysis of the density", "program": "our DFT code", "known_error": "In our tests on over 100 crystals, our DFT code's and VASP's mean charges of an element differed by 0.01 e in the median, and by about 0.3 e at most, in perchlorates, where our DFT code's match a calculation with all the electrons."}, "notes": ["A Bader charge is not an oxidation state: in a salt it's usually smaller, and in an alloy it also counts how the atoms share the space.", "Our own script averages the atoms' charges, and gives any maximum of the density on a bond between two like atoms of a non-metal or metalloid to those atoms.", "The remaining notes are on the crystal's structure and ground state.", "r²SCAN can choose the wrong magnetic order, or give one to a crystal that really has none."], "caution": "The crystal's structure or ground state is in some doubt; see the notes after the results.", "values": {"mean_charges_e": {"Na": 0.86, "Mn": 1.18, "Rh": 0.39, "Se": -0.61}, "mean_basin_volumes_Å3": {"Na": 9.9, "Mn": 10.5, "Rh": 15.5, "Se": 30.0}}, "structure": {"cell": {"a": 6.398, "b": 11.099, "c": 7.16, "beta": 107.42}, "sites": [["Na", "4g", 0, 0.1656, 0], ["Mn", "2c", 0, 0, 0.5], ["Rh", "4h", 0, 0.3322, 0.5], ["Se", "4i", 0.2675, 0, 0.3066], ["Se", "8j", 0.231, 0.1667, 0.692]], "relaxed_in": "r²SCAN", "starting_structure": "a calculated one from the Alexandria database"}, "ground_state": {"method": "r²SCAN", "program": "our DFT code", "energy_above_hull_meV_per_atom": 23, "magnetic_order": "antiferromagnetic"}, "notes_on_the_results": {"notes": ["The remaining notes are on the crystal's structure and ground state.", "Without a U, the gap in r²SCAN of a compound with moments on an open d shell can be several times too narrow."]}, "run_times": {"this_property": ["Our DFT code, r²SCAN single point with Bader charges (22 atoms, 90 k-points, spin-polarised): 2.0 min on 16 vCPUs (Intel Xeon)."]}}